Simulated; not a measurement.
{"film": "amorphous InGaZnO₄", "defect": "an oxygen vacancy", "method": "Plane-wave PAW DFT in VASP 6.6.1, with the potentials In_d, Ga_d_GW, Zn, O and H, at 450 eV, in a periodic amorphous cell of about 72 metal atoms, made self-consistent at the one k-point (¼, ¼, ¼). Each run begins with a rough one in PBEsol, which in a charged cell gives a BRMIX warning, as it starts from neutral atoms. Every run is a single point at a structure that r²SCAN relaxed in our DFT code, in a cell that a learned potential had quenched. A defect's structure is a minimum from a search about one site. It needn't be the lowest there, nor its charge the stable one. The cell has one defect for about 100 O, and a uniform background cancels any charge. Its O are matched to the perfect film's by the least movement, which also names any vacant site, and a distance from the defect is from the nearest of that site and its H. r²SCAN and LAK are meta-GGAs, and HSE06 is a screened hybrid. A quadrupole coupling, as NMR sees it, is C_Q = eQV_zz/h, where V_zz is the largest principal value in size of the electric field gradient at the nucleus, with the atoms at rest and no spin. η is that tensor's asymmetry, from 0 to 1, and near 1 the sign of C_Q means little. Q is 2.85783 for ²H, −25.58 for ¹⁷O, 772 for ¹¹⁵In, 107 for ⁷¹Ga and 122 for ⁶⁷Zn, in mb (Pyykkö, Mol. Phys. 116, 1328, 2018), the last good to 8%. The cores are frozen, so their polarisation is left out. The atoms described are any H, any hydroxyl's O, the nearest metal to any H on metal and, where electrons are trapped, the nearby metal or pair of metals whose spheres gain most s electrons in r²SCAN. Beside an H, those must also match the metals that hold the electrons in our DFT code. If that leaves no O or no metal, the most changed one is added, which is that within 4 Å whose 1s level the defect moves most, up or down. In, Ga and Zn count as bonded to O within 2.65, 2.35 and 2.5 Å, and to H within 2.45, 2.2 and 2.25, and H to O within 1.3.", "film's_making": "The film is modelled by 8 cubic, periodic and stoichiometric cells of 168 atoms, with no surface and no hydrogen of their own. A learned potential cooled each from a melt, at 10 K/ps from 1,900 to 700 K, at no pressure. r²SCAN relaxed the cells to zero pressure, though a cube keeps a shear stress of about 1 GPa, and aged them: it put a vacancy (neutral, and +2) or a proton at each O, or a hydride beside each metal atom, relaxed, undid that and relaxed again, and kept any form that was over 0.04 eV lower with no O–O or metal–metal bond. A wider search can still find lower ones. A sputtered or ALD film isn't made so, and its structure may differ.", "known_errors": "Against PySCF's r²SCAN with all electrons in 11 small molecules, the gradients at In, Ga and Zn were on average 10 to 12% too small with the usual potentials, and 2 to 4% with semicore ones, which free the next s and p shells. With either they were about 4% too small at O, and 3% too large at H. In four cells of amorphous InGaZnO₄, semicore potentials raised In's by 10%, Ga's by 9% and Zn's by 4%. No value here is corrected for that. In five defects' cells with the usual potentials, a cutoff of 600 eV or four k-points moved an element's in r²SCAN by under 1% on average. No larger cell was tried, and no second code has repeated a film.", "lab_check": "Against seven measured couplings of Zn, Ga and O in crystalline oxides and hydroxides, r²SCAN's median miss was 20%, which misses our bar of 15%, LAK's 20% and HSE06's 18%. r²SCAN's were 20 to 26% too small at three Ga, 43% at the one Zn, and up to 17% too large at three O. With semicore potentials, which we tried afterwards, its median miss was 18%. We found none at In or H, or in a film.", "series": "Quadrupole couplings: oxygen vacancies in amorphous InGaZnO₄", "cell": {"name": "cell 6, site 149", "atoms_with_no_defect": "In24 Ga24 Zn24 O96", "side_Å": 12.75, "film's_density_g/cm³": 5.84}, "charge": "0", "metals_about_the_vacant_site_in_the_perfect_film": "In3Ga", "atoms_within_4_Å_of_the_defect_or_described_below,_by_their_numbers_in_this_cell,_xyz_in_Å": "the vacant site: 0.00 0.00 0.00; In 19: 0.86 -0.80 -1.30; In 18: -1.91 0.36 -0.61; In 4: -0.13 -0.22 2.23; Ga 27: 1.08 2.17 -0.13; O 152: 0.63 1.73 1.69; O 112: 1.47 1.26 -1.69; O 145: -1.98 0.72 1.64; O 99: -0.72 2.74 -0.43; O 144: 1.24 -2.66 -0.37; O 78: 1.84 -1.10 2.18; O 97: -0.54 -2.32 2.04; Ga 33: 1.26 -2.68 1.45; O 72: -0.24 -1.35 -3.03; Zn 50: -2.12 -2.50 1.00; O 141: -3.18 -1.29 -0.06; In 9: -1.25 2.83 1.75; O 80: -2.11 0.81 -2.76; O 158: 3.61 0.72 0.78; O 98: 3.12 -1.17 -1.84; Zn 51: -0.98 2.64 -2.76", "about_this_form": ["In r²SCAN this form's highest filled level lies 0.3 to 0.7 eV under the conduction edge. "], "nuclei": [{"nucleus": "¹⁷O of atom 152", "is": "the most changed O within 4 Å", "neighbours_(and_how_many_O_each_metal_has)": "Ga at 1.93 Å (4 O), In at 2.16 Å (5 O), In at 2.17 Å (6 O), In at 2.34 Å (6 O)", "from_the_defect_Å": 2.5, "in_the_perfect_film": "Ga at 1.99 Å (5 O), In at 2.12 Å (6 O), In at 2.19 Å (6 O), In at 2.19 Å (6 O)", "moved_from_there_Å": 0.18, "in_the_perfect_film_in_r²SCAN": {"C_Q_MHz": -2.51, "η": 0.76}, "C_Q_MHz": {"r²SCAN": 3.18, "LAK": 3.08, "HSE06": 3.19}, "η": {"r²SCAN": 0.97, "LAK": 0.98, "HSE06": 1.0}}, {"nucleus": "¹¹⁵In of atom 18", "is": "a metal with a share of the trapped electrons", "neighbours": "O at 2.16, 2.16, 2.21 and 2.28 Å; nearest metal In at 3.07 Å", "from_the_defect_Å": 2.03, "in_the_perfect_film": "O at 2.10, 2.13, 2.14, 2.16, 2.22 and 2.43 Å; nearest metal Ga at 3.05 Å", "moved_from_there_Å": 0.22, "s_electrons_gained_in_r²SCAN": 0.11, "in_the_perfect_film_in_r²SCAN": {"C_Q_MHz": -167, "η": 0.79}, "C_Q_MHz": {"r²SCAN": 213, "LAK": 219, "HSE06": 226}, "η": {"r²SCAN": 0.86, "LAK": 0.95, "HSE06": 0.89}}, {"nucleus": "¹¹⁵In of atom 19", "is": "a metal with a share of the trapped electrons", "neighbours": "O at 2.11, 2.12, 2.19 and 2.36 Å; nearest metal In at 3.07 Å", "from_the_defect_Å": 1.75, "in_the_perfect_film": "O at 2.10, 2.10, 2.11, 2.16 and 2.17 Å; nearest metal Zn at 2.98 Å", "moved_from_there_Å": 0.4, "s_electrons_gained_in_r²SCAN": 0.08, "in_the_perfect_film_in_r²SCAN": {"C_Q_MHz": -109, "η": 0.98}, "C_Q_MHz": {"r²SCAN": -144, "LAK": -135, "HSE06": -153}, "η": {"r²SCAN": 0.2, "LAK": 0.41, "HSE06": 0.26}}], "other_atoms_within_4_Å": {"columns": "the atom (and its neighbours), its distance from the defect in Å, C_Q in MHz in the perfect film in r²SCAN, the same here in r²SCAN, LAK and HSE06, and η here in r²SCAN", "rows": ["In 4 (5 O, was 6 O) 2.24 168 104 103 111 0.56", "Ga 27 (4 O, was 5 O) 2.43 21.8 25.9 26.0 26.7 0.27", "O 112 (InGa2) 2.57 5.72 6.49 6.17 6.65 0.53", "O 145 (In3Ga) 2.67 -2.02 -2.19 -2.01 -2.26 0.82", "O 99 (In2GaZn, was In3GaZn) 2.87 1.03 1.22 1.23 1.21 0.85", "O 144 (InGaZn) 2.95 -3.19 3.15 2.81 3.28 0.83", "O 78 (InGa2) 3.06 4.98 5.23 4.88 5.44 0.61", "O 97 (InGa2Zn) 3.13 2.21 2.34 2.19 2.46 0.28", "Ga 33 (4 O) 3.30 18.9 20.2 20.3 21.1 0.42", "O 72 (In3Zn) 3.33 -2.98 -2.59 -2.44 -2.75 0.44", "Zn 50 (4 O) 3.43 -21.5 -21.3 -21.6 -22.3 0.60", "O 141 (InGaZn2) 3.44 -0.96 -0.21 0.24 -0.35 0.82", "In 9 (6 O) 3.55 202 219 216 230 0.62", "O 80 (In2GaZn) 3.57 -3.05 -3.11 -2.93 -3.33 0.29", "O 158 (GaZn2) 3.76 3.85 4.31 4.00 4.50 0.56", "O 98 (InZn3) 3.80 -1.27 -1.35 1.28 -1.43 0.94", "Zn 51 (5 O) 3.94 28.9 29.3 29.8 29.6 0.57"]}, "run_times": ["r²SCAN ground state, with core levels and field gradients, in VASP, 2 runs (167 to 168 atoms): 497 to 844 s each on 16 vCPUs (AMD EPYC, Intel Xeon).", "LAK ground state, with core levels and field gradients, in VASP (167 atoms): 631 s on 16 vCPUs (Intel Xeon).", "HSE06 ground state, with core levels and field gradients, in VASP (167 atoms): 2,957 s on 16 vCPUs (AMD EPYC)."]}